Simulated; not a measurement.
{"formula": "RbBiMo2O8", "space_group": "P2_1/c", "property": "effective masses", "method": {"name": "r²SCAN without spin–orbit coupling or phonons, as the bare bands' conductivity masses, averaged over each edge's carriers at 300 K", "program": "The DFT code and BoltzTraP2 26.3.1", "known_error": "Without spin–orbit coupling, masses in compounds of Tl, Pb, Bi, Po or At can be far off, and in our tests on two lead chalcogenides were about four times the measured ones or more."}, "notes": ["A carrier's mass is the harmonic mean over directions.", "The distance to the next band is the least at one k-point, among the states within 0.1 eV of the edge.", "Spin–orbit coupling on its heavy atoms can change the masses markedly.", "Coordinates of k are in the reciprocal axes of the conventional cell.", "The remaining notes are on the crystal's structure and ground state.", "With spin–orbit coupling a gap in r²SCAN is usually too narrow, so it needn't be nearer the real one than the gap without."], "caution": "Some of these results are doubtful; see the notes after them.", "values": {"electron_mass_mₑ": 2.8, "electron_masses_by_direction_mₑ": {"along c": 1.0, "along b": 10, "normal to the bc plane": 47}, "electron_density_of_states_mass_mₑ": 5.8, "effective_density_of_conduction_states_at_300_K_per_cm3": 3.5e+20, "conduction_bottom_at": "near k = (0.02, 0, 0.43)", "distance_to_the_next_conduction_band_eV": 0.0, "hole_mass_mₑ": 2.9, "hole_masses_by_direction_mₑ": {"along c": 1.2, "along b": 6.3, "normal to the bc plane": 30}, "hole_density_of_states_mass_mₑ": 5.4, "effective_density_of_valence_states_at_300_K_per_cm3": 3.1e+20, "valence_top_at": "near k = (0.02, 0, 0.43)", "distance_to_the_next_valence_band_eV": 0.0}, "structure": {"cell": {"a": 11.7, "b": 12.078, "c": 5.275, "beta": 92.16}, "sites": [["Rb", "4e", 0.1194, 0.1256, 0.4837], ["Bi", "4e", 0.3796, 0.6225, 0.993], ["Mo", "4e", 0.1577, 0.6462, 0.499], ["Mo", "4e", 0.3852, 0.1135, 0.9784], ["O", "4e", 0.0626, 0.7256, 0.6716], ["O", "4e", 0.0806, 0.5526, 0.3182], ["O", "4e", 0.2323, 0.5631, 0.7392], ["O", "4e", 0.2767, 0.195, 0.0852], ["O", "4e", 0.2765, 0.7094, 0.317], ["O", "4e", 0.3223, 0.0261, 0.7386], ["O", "4e", 0.4497, 0.0387, 0.2453], ["O", "4e", 0.4944, 0.1974, 0.8474]], "relaxed_in": "r²SCAN", "starting_structure": "a calculated one from the Materials Project"}, "ground_state": {"method": "r²SCAN", "program": "dft", "energy_above_hull_meV_per_atom": 0, "magnetic_order": "none"}, "notes_on_the_results": {"notes": ["A check of the slopes at some points suggests that the interpolation makes the electrons about 8% too heavy.", "The remaining notes are on the crystal's structure and ground state.", "The ground state's band edges weren't searched for again with spin–orbit coupling, so its gap with that may be too wide.", "Without spin–orbit coupling, a wide gap in r²SCAN of an oxide of Bi is typically within about 10% of the measured edge of absorption."]}, "run_times": {"this_property": ["r²SCAN single point with band energies, 7 runs (48 atoms, 12 k-points): from 15 s (bands at 2 k-points) to 3.4 min (bands at 320 k-points) on 16 vCPUs (AMD EPYC), summing to 12 min.", "BoltzTraP2, band interpolation and Boltzmann transport (48 atoms, 11 bands, 584 irreducible k-points): 14 s on 4 vCPUs (AMD EPYC).", "Together these used 3.2 vCPU-hours."]}}